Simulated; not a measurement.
{"formula": "Ca2AgZn3", "space_group": "Fmmm", "property": "relaxed structure and formation energy", "method": {"name": "r²SCAN", "program": "dft", "known_error": "On alloys and other crystals with few anions or none in our tests, it missed measured formation enthalpies by 0.05 eV per atom and volumes by 1.5% on average. Its competing phases and elements may have used any of our builds. Put on one zero, their energies agreed within 0.13 meV per atom in nine of ten, but about one magnetic run in fifty ended in another state."}, "notes": ["A learned potential took the relaxation's first steps, and DFT finished it. No distortion of lower symmetry was looked for, except any that an order of spins or orbitals brings, so the crystal may be unstable against one.", "The hull is built from a list of measured and predicted phases of these elements, in the same method. Most of those were relaxed by a learned potential and then loosely by DFT, which in a few left the potential's cell as it was.", "In our tests the cohesive energies of 22 transition metals missed by 0.4 eV per atom on average, and a compound carries its elements' errors in proportion.", "The states at the Fermi level are averaged over about 0.1 eV.", "A label such as Ca1 counts that element's sites, in the structure's order.", "The formation energy is relative to fcc Ca, fcc Ag and hcp Zn."], "caution": "Some of these results are doubtful; see the notes after them.", "values": {"formation_energy_eV_per_atom": -0.282, "energy_above_hull_meV_per_atom": 28, "cohesive_energy_eV_per_atom": 2.19, "band_gap_eV": 0.0, "states_at_fermi_level_per_eV_per_atom": 0.45, "unenhanced_sommerfeld_coefficient_mJ_per_K2_per_mol_of_atoms": 1.07, "density_g_per_cm3": 4.81, "volume_Å3_per_atom": 22.09, "magnetic_order": "none", "dimensions_of_bonding": 3, "is_polar": false, "nearest_neighbours_Å": {"Zn–Zn": 2.53, "Ag–Zn": 2.63, "Ca–Zn": 3.19, "Ca–Ag": 3.2}, "neighbours": {"Ca1": "4 Ag at 3.21 Å, 8 Zn at 3.23 Å and 2 Ca at 3.81 Å", "Ca2": "10 Zn (6 at 3.19 and 4 at 3.21 Å), 2 Ag at 3.20 Å and 1 Ca at 3.73 Å", "Ag": "3 Zn (1 at 2.63 and 2 at 2.64 Å) and 6 Ca (2 at 3.20 and 4 at 3.21 Å)", "Zn1": "2 Zn at 2.53 Å, 1 Ag at 2.63 Å and 6 Ca (2 at 3.19 and 4 at 3.23 Å)", "Zn2": "2 Zn at 2.53 and 2.54 Å, 1 Ag at 2.64 Å and 6 Ca (2 at 3.19, 2 at 3.21 and 2 at 3.23 Å)"}, "lowest_mixture_of_other_formulas": [{"formula": "CaZn2", "space_group": "Imma", "share_of_atoms": 0.667, "formation_energy_eV_per_atom": -0.318, "structure_is_from": "the Materials Project"}, {"formula": "Ca2Ag3Zn", "space_group": "Cm", "share_of_atoms": 0.333, "formation_energy_eV_per_atom": -0.294, "structure_is_from": "OQMD"}], "energy_above_that_mixture_meV_per_atom": 28}, "structure": {"cell": {"a": 7.617, "b": 8.961, "c": 15.532}, "sites": [["Ca", "8f", 0.25, 0.25, 0.25], ["Ca", "8g", 0.2451, 0, 0], ["Ag", "8i", 0, 0, 0.167], ["Zn", "8i", 0, 0, 0.3366], ["Zn", "16m", 0, 0.245, 0.4182]], "relaxed_in": "r²SCAN", "before_relaxation": {"source": "a calculated one from the Alexandria database", "space_group": "Fmmm", "cell": {"a": 7.56, "b": 9.134, "c": 15.726}, "sites": [["Ca", "8f", 0.25, 0.25, 0.25], ["Ca", "8g", 0.2456, 0, 0], ["Ag", "8i", 0, 0, 0.1668], ["Zn", "8i", 0, 0, 0.3366], ["Zn", "16m", 0, 0.2456, 0.4179]]}}, "notes_on_the_results": {"notes": ["Another structure of this formula, one from the Materials Project in space group Cm, lies 27 meV per atom below the crystal. That structure has a formation energy of −0.309 eV per atom and 21.2 Å³ per atom, and is listed with 6 atoms in its primitive cell. On its own mesh of k-points, that structure's gap is zero in r²SCAN.", "No lower state came from starting with parallel or opposed spins."]}, "run_times": {"relaxation_and_ground_state": ["The learned potential PET-MAD, first guess at the structure, which DFT may not use (12 atoms): 10 s on 4 vCPUs (Intel Xeon).", "r²SCAN single point, 7 runs (12 atoms): from 9 s (144 k-points, light settings) to 51 s (128 k-points, spin-polarised, light settings) on 4 vCPUs, summing to 3.6 min.", "r²SCAN single point, 5 runs: from 12 s (12 atoms, 400 k-points) to 28 s (24 atoms, 64 k-points, spin-polarised, light settings) on 16 vCPUs (AMD EPYC), summing to 1.7 min.", "r²SCAN relaxation, 2 runs (12 atoms): 11 s (189 k-points, 6 steps) and 16 s (400 k-points, 4 steps) on 16 vCPUs (AMD EPYC).", "r²SCAN single point with band energies (12 atoms, 189 k-points, bands at 137 k-points): 16 s on 16 vCPUs (AMD EPYC).", "Together these used 54 vCPU-minutes."]}}